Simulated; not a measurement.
{"formula": "Ba6Ni5O15", "space_group": "R32", "property": "core-level binding energy in X-ray photoemission", "of": {"line": "Ba 3d5/2"}, "method": {"name": "r²SCAN+U (U = 2.4 eV on Ni) without the valence electrons' spin–orbit coupling, with a core electron taken out of one atom in a supercell of 52 atoms, and the valence electrons relaxed (ΔSCF)", "program": "dft", "known_error": "We have set no line with a U against a measurement. Without one, r²SCAN's own energies in crystals with a gap were usually too high, by up to 1.3 eV for a 1s line and 3.8 for others."}, "notes": ["The spins were started in the crystal's ferromagnetic order.", "Counted from the valence band's top, an energy tells as much of that top as of the atom's charge, and a spectrum that is counted from the Fermi level would lie higher.", "The sites of Ba are numbered as the structure lists them, and a value without a site is the mean over its atoms.", "The energies are the calculation's own, with no measured line to set their scale. In the supercell, the DFT code's search for a lower state of the electrons was off. Satellites, vibrations and surfaces are left out.", "The remaining notes are on the crystal's structure and ground state.", "In our tests on oxides of divalent Mn or Ni, the gap in r²SCAN with a U was mostly too narrow, by up to 1.8 eV.", "r²SCAN+U can choose the wrong magnetic order, or give one to a crystal that really has none."], "caution": "The crystal's structure or ground state is in some doubt; see the notes after the results.", "structure": {"cell": {"a": 9.937, "c": 12.726}, "sites": [["Ba", "9d", 0.6487, 0, 0], ["Ba", "9e", 0.3355, 0, 0.5], ["Ni", "3a", 0, 0, 0], ["Ni", "6c", 0, 0, 0.2099], ["Ni", "6c", 0, 0, 0.4049], ["O", "9e", 0.8564, 0, 0.5], ["O", "18f", 0.0076, 0.1499, 0.6865], ["O", "18f", 0.0141, 0.8596, 0.1239]], "relaxed_in": "r²SCAN+U (U = 2.4 eV on Ni)", "starting_structure": "a calculated one from the Materials Project"}, "values": {"binding_energy_from_the_valence_band_top_eV": 776.91, "binding_energy_from_the_valence_band_top_by_site_eV": {"Ba1": 776.64, "Ba2": 777.18}, "counted_from": "the valence band's top"}, "ground_state": {"method": "r²SCAN+U", "program": "dft", "energy_above_hull_meV_per_atom": 0, "magnetic_order": "ferromagnetic", "kind_of_order_is_decided_in_this_method": false}, "notes_on_the_results": {"notes": ["The same calculation in plain r²SCAN gives a mean of 777.57 eV.", "The hole leaves the supercell charged. The DFT code adds 0.39 eV for its periodic images, with the electrons' permittivity of 5.3 to 7.5 that it gives in PBEsol+U.", "The remaining notes are on the crystal's structure and ground state.", "The magnetic order is undecided, since the lowest states are too close to rank with confidence. The spins lie 7.1 Å or more apart and hardly couple, so they would be paramagnetic at all but the lowest temperatures."]}, "run_times": {"this_property": ["r²SCAN+U single point (26 atoms, 32 k-points, spin-polarised): 32 s on 4 vCPUs (AMD EPYC).", "PBEsol+U DFPT permittivity and Born charges with their ground state (26 atoms, 54 k-points, 96-point k-mesh for the field's response in a reduced basis, spin-polarised): 9.7 min on 16 vCPUs (AMD EPYC).", "pydefect, image-charge correction: 1 s on 4 vCPUs (Intel Xeon).", "r²SCAN+U ΔSCF core-level binding energy from a ground state and a core-hole run, 2 runs (52 atoms, 16 k-points, spin-polarised): 2.7 to 3.7 min each on 16 vCPUs (AMD EPYC).", "r²SCAN single point (26 atoms, 32 k-points, spin-polarised): 31 s on 4 vCPUs (AMD EPYC).", "r²SCAN ΔSCF core-level binding energy from a ground state and a core-hole run, 2 runs (52 atoms, 16 k-points, spin-polarised): 2.5 to 2.7 min each on 16 vCPUs (AMD EPYC).", "Together these used 5.8 vCPU-hours."]}}